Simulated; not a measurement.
{"formula": "Ba3SbN", "space_group": "P6_3/mmc", "property": "point defect", "of": {"defect": "Sb vacancy"}, "method": {"name": "DD-RSH-CAM supercell at one k-point, with the atoms held where r²SCAN+rVV10 left them after a search in PBEsol, and corrected for its size", "program": "VASP 6.6.1, with our DFT code for the band gap and the permittivities, our DFT code for the step to the valence-band top, and pydefect 0.10.1 for the correction", "known_error": "Seven anion vacancies' levels were 0.2 eV from measured ones on average. Any check of this hybrid's levels against measurement, here or in the notes, used r²SCAN's step from the supercell's highest filled level to the valence-band top. None was repeated with the hybrid's own step, which is used here. That step is calculated in our DFT code, and is taken to be the same in VASP."}, "notes": ["Charges from +3 to +1 were calculated, in a supercell of 50 atoms whose images lie 10.0 Å apart. There, at one mean-value k-point, away from Γ, VASP relaxed five defect structures with PBEsol, and then, with r²SCAN+rVV10, the best at each charge that the defect held. A relaxation stops, often at its first step in the second functional, once it is predicted to gain under 4 meV more in the first or 8 meV in the second, and that gain is counted. One that runs out of steps may have up to 50 meV left. The size correction (after Kumagai and Oba) uses a static permittivity of 25 to 49 by axis.", "A shallow level's depth isn't the hybrid's own, since the model takes its mass and permittivity from the study in r²SCAN.", "The remaining notes are on the crystal's structure and ground state.", "Without spin–orbit coupling, a narrow gap in r²SCAN+rVV10 of a compound of Sb, Te, Hg or Tl can be too wide as well as too narrow."], "caution": "Some of these results are doubtful; see the notes after them.", "values": {"host_band_gap_eV": 1.5, "stable_charges": [2, 1, 0], "further_charges_may_be_stable": true, "transition_levels": [{"charges": "+2/+1", "above_valence_band_eV": 0.61, "below_conduction_band_eV": 0.88}, {"charges": "+1/0", "above_valence_band_eV": 1.5, "below_conduction_band_eV": 0.0, "kind": "shallow donor"}]}, "structure": {"cell": {"a": 7.529, "c": 6.627}, "sites": [["Ba", "6h", 0.8396, 0.6792, 0.25], ["Sb", "2c", "1/3", "2/3", 0.25], ["N", "2a", 0, 0, 0]], "relaxed_in": "r²SCAN+rVV10", "starting_structure": "a calculated one from the Materials Project"}, "ground_state": {"method": "r²SCAN+rVV10", "program": "our DFT code", "energy_above_hull_meV_per_atom": 0, "magnetic_order": "none"}, "notes_on_the_results": {"notes": ["VASP then ran DD-RSH-CAM on three of the defect's structures and on the perfect cell, with the atoms held. Those are the states that were stable in r²SCAN or might become so, and the hybrid hasn't tested any other charge. The valence-band top is the perfect cell's highest level, moved by DD-RSH-CAM's own step from its k-point to the true top, and the gap of 1.5 eV is DD-RSH-CAM's by our DFT code. These values leave out spin–orbit coupling, which narrows the ground state's gap by 0.09 eV. The step from the perfect cell's highest filled level to the valence-band top is 0.32 eV, by two DD-RSH-CAM runs in our DFT code on r²SCAN+rVV10's structures: the perfect supercell at its one k-point, and the crystal's own cell on a k-mesh. Having only one k-point shifts that level, usually downwards through the exact exchange, and counting the step from it cancels that error. DD-RSH-CAM's share of exact exchange falls from 100% at short range to 11% at long range, which is the inverse of the crystal's electronic permittivity, and is half way between at 0.4 Å.", "As the Fermi level rises through the gap, the defect's charge goes from +2 to +1, then 0. (+2/+1) lies 0.61 eV above the valence-band top and 0.88 eV below the conduction-band bottom. (+1/0) is shallow: no supercell had that charge, and a hydrogen-like model with a calculated band mass of 0.36 free-electron masses binds it by under 0.01 eV. No negative state was found to be stable in the gap.", "Counting from the valence-band top, the study from r²SCAN+rVV10's energies, in HSE06's gap of 1.4 eV, has (+2/+1) at 0.53 eV; (+1/0) shallow, under 0.01 eV from the conduction-band bottom by a hydrogen-like model. That puts (+2/+1) 0.91 eV below HSE06's conduction-band bottom.", "At a charge of +2, with one unpaired electron, its 12 nearest Ba (at first 3.77 to 4.01 Å away) move about 0.1 Å outwards. At a charge of +1, its 12 nearest Ba (at first 3.77 to 4.01 Å away) move about 0.05 Å outwards.", "No run was made at a charge of 0, so a deeper state there isn't ruled out. No run was made at a negative charge, since the search stops where PBEsol shows no level of the defect's own for more electrons, so such a state isn't ruled out.", "The remaining notes are on the crystal's structure and ground state.", "Learned potentials relaxed some other structures of this formula and put them higher, and DFT didn't calculate them, so one may still be lower."]}, "run_times": {"this_property": ["Our DFT code, r²SCAN DFPT permittivity and Born charges with their ground state (10 atoms, 80 k-points, 252-point k-mesh for the density and further k-points of its own for the field's response): 31 s on 16 vCPUs (AMD EPYC).", "Our DFT code, RPA@r²SCAN dielectric matrix at one q-point with its ground state (10 atoms, 2 k-points, 1,357 empty bands, 150 eV screening cutoff): 35 s on 16 vCPUs (AMD EPYC).", "Our DFT code, DD-RSH-CAM single point (10 atoms, 4×4×4 k-mesh): 63 s on 16 vCPUs (AMD EPYC).", "Our DFT code, DD-RSH-CAM's screened stand-in single point with band energies (10 atoms, 4×4×4 k-mesh, bands at 2 k-points): 1.7 min on 16 vCPUs (AMD EPYC).", "Our DFT code, r²SCAN single point, 2 runs (10 atoms): 8 s (36 k-points) and 11 s (150 k-points) on 4 vCPUs.", "Our DFT code, r²SCAN single point with band energies, 2 runs (10 atoms, 36 k-points): 10 s (bands at 3 k-points) and 16 s (bands at 40 k-points) on 4 vCPUs (AMD EPYC).", "Our DFT code, HSE06 single point with band energies (10 atoms, 4×4×4 k-mesh, bands at 2 k-points): 89 s on 16 vCPUs (AMD EPYC).", "Our DFT code, r²SCAN single point with band energies (10 atoms, 80 k-points, bands at 4 k-points): 9 s on 4 vCPUs (AMD EPYC).", "Our DFT code, r²SCAN DFPT Γ-point phonons, permittivity and Born charges with their ground state (10 atoms, 80 k-points, 252-point k-mesh for the density and further k-points of its own for the field's response): 62 s on 16 vCPUs (AMD EPYC).", "pydefect, finite-size charge corrections, 11 runs: 2 to 3 s each on 4 vCPUs (AMD EPYC), summing to 26 s.", "Our DFT code, DD-RSH-CAM single point of the perfect supercell for the step to the valence-band top (50 atoms, 1 k-point): 81 s on 16 vCPUs (Intel Xeon).", "Our DFT code, DD-RSH-CAM single point with band edges for the step to the valence-band top (10 atoms, 64 k-points): 86 s on 16 vCPUs (Intel Xeon).", "Its runs, timed or not, include those on the perfect crystal, and the semilocal search for the defect's structures."]}}